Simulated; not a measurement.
{"formula": "W6Mo", "space_group": "R-3", "property": "electric field gradients and quadrupole couplings", "method": {"name": "r²SCAN", "program": "dft", "known_error": "In our tests on 74 crystals, 83 quadrupole couplings of various elements lay typically 10% from the measured ones, and within 25% four times in five, though small ones can be far off."}, "notes": ["The gradients are for atoms at rest. Vzz is the tensor's principal value of largest size. A coupling is the size of eQVzz/h, for the isotope's tabulated quadrupole moment Q (Stone, IAEA, INDC(NDS)-0833, 2021).", "Spin–orbit coupling is left out, which can move the gradients at and beside W. In our tests it moved some heavy elements' by next to nothing, and Bi's in Bi₂Se₃ by over half.", "We haven't compared a gradient at W with measurement, so the known error doesn't cover it."], "caution": "Some of these results are doubtful; see the notes after them.", "structure": {"cell": {"a": 11.846, "c": 2.743}, "sites": [["W", "18f", 0.0476, 0.2381, 0.6677], ["Mo", "3a", 0, 0, 0]], "relaxed_in": "r²SCAN", "starting_structure": "a calculated one from the Alexandria database"}, "values": {"sites": {"W": {"Vzz_1e21_V_per_m2": 1.41, "asymmetry": 0.07}, "Mo": {"Vzz_1e21_V_per_m2": 1.04, "asymmetry": 0.0, "Vzz_axis": "along c (towards a neighbouring Mo)", "isotope": "95Mo", "quadrupole_coupling_size_MHz": 0.552, "highest_NQR_line_MHz": 0.166}}}, "ground_state": {"method": "r²SCAN", "program": "dft", "energy_above_hull_meV_per_atom": 4, "magnetic_order": "none"}, "notes_on_the_results": {"notes": ["By Löwdin's projections, Mo's d orbitals hold 5.28 electrons, and dxy + dx²−y² − (dxz + dyz)/2 − dz² is +0.03, with z along the axis of Vzz. These counts move charge from anions to cations, so they compare only between sites with like neighbours, and to about 0.03 electron. A positive imbalance makes Vzz more positive, but uneven p orbitals, which aren't counted, often outweigh it.", "At W, a coarser mesh of k-points may change the gradient by up to a quarter, or by 0.04 × 10²¹ V/m² where it is small."]}, "run_times": {"this_property": ["r²SCAN single point with electric field gradients, 2 runs (7 atoms): 11 s (2,048 k-points) and 14 s (4,096 k-points) on 16 vCPUs (AMD EPYC).", "r²SCAN single point (7 atoms, 1,000 k-points): 18 s on 4 vCPUs (AMD EPYC).", "Together these used 7.9 vCPU-minutes."]}}